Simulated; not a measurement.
{"formula": "La3YSc4O12", "space_group": "Pm", "property": "dielectric response", "method": {"name": "r²SCAN perturbation theory, at 0 K", "program": "dft", "known_error": "In our tests against measurements, in r²SCAN, electronic permittivities under 5, in transition metals' compounds, were typically 10% off (4 crystals), and static ones from 20 to 40 were 16% off (20, mostly measured at room temperature)."}, "notes": ["The indices and the reflectance, at normal incidence, hold well below the gap and above the vibrations, and the polarisability is by Clausius and Mossotti's relation. A single permittivity is a mean over directions, and the single index and the reflectance follow from the mean electronic permittivity. The principal indices are listed lowest first, and the birefringence is their spread.", "Tensors have x along a and y in the plane of a and b, and a Born tensor is that of the atom at its site's listed position, with a row for each direction of the field. An element's sites are numbered in the structure's order.", "The listed frequencies are harmonic, at Γ and transverse, with each degenerate set given once. Stability away from Γ wasn't calculated.", "The static permittivity is for a cell that keeps its shape, so it leaves out any part from a piezoelectric strain.", "The remaining notes are on the crystal's structure and ground state.", "The gap in r²SCAN is typically 20 to 30% too narrow, by our tests."], "structure": {"cell": {"a": 5.615, "b": 8.053, "c": 5.783, "beta": 90.09}, "sites": [["La", "1a", 0, 0, 0], ["La", "1a", 0.4758, 0, 0.4926], ["La", "1b", 0.4996, 0.5, 0.5888], ["Y", "1b", 0.9705, 0.5, 0.101], ["Sc", "2c", 0.4875, 0.2546, 0.0416], ["Sc", "2c", 0.9912, 0.2534, 0.5444], ["O", "1a", 0.5857, 0, 0.07], ["O", "1a", 0.8922, 0, 0.5778], ["O", "1b", 0.0897, 0.5, 0.4876], ["O", "1b", 0.3607, 0.5, 0.008], ["O", "2c", 0.1942, 0.1965, 0.2468], ["O", "2c", 0.2945, 0.2012, 0.7395], ["O", "2c", 0.6984, 0.308, 0.3333], ["O", "2c", 0.7962, 0.3144, 0.8484]], "relaxed_in": "r²SCAN", "starting_structure": "a calculated one from the Materials Project"}, "values": {"static_permittivity": 28.6, "electronic_permittivity": 4.56, "ionic_permittivity": 24.1, "refractive_index": 2.14, "principal_refractive_indices": [2.111, 2.139, 2.156], "birefringence": 0.046, "reflectance_below_the_gap": 0.131, "electronic_polarisability_Å3_per_formula_unit": 33.9, "static_permittivity_tensor": [[29.3, 0, -1.4], [0, 30.4, 0], [-1.4, 0, 26.2]], "electronic_permittivity_tensor": [[4.64, 0, 0.02], [0, 4.45, 0], [0.02, 0, 4.58]], "born_charges_e": [{"site": "La1", "mean": 4.16, "tensor": [[4.46, 0, 0.43], [0, 3.83, 0], [0.2, 0, 4.19]]}, {"site": "La2", "mean": 4.12, "tensor": [[4.3, 0, -0.3], [0, 3.89, 0], [-0.08, 0, 4.17]]}, {"site": "La3", "mean": 4.17, "tensor": [[4.4, 0, -0.26], [0, 3.98, 0], [-0.14, 0, 4.14]]}, {"site": "Y", "mean": 3.84, "tensor": [[4.0, 0, 0.27], [0, 3.58, 0], [0.11, 0, 3.93]]}, {"site": "Sc1", "mean": 3.99, "tensor": [[4.01, 0.1, 0.13], [0.12, 3.93, -0.09], [0.16, -0.17, 4.04]]}, {"site": "Sc2", "mean": 4.0, "tensor": [[4.03, -0.11, -0.09], [-0.17, 3.99, -0.13], [-0.1, -0.16, 3.97]]}, {"site": "O1", "mean": -2.72, "tensor": [[-2.83, 0, 0.34], [0, -3.08, 0], [0.31, 0, -2.26]]}, {"site": "O2", "mean": -2.73, "tensor": [[-2.77, 0, -0.36], [0, -3.11, 0], [-0.33, 0, -2.31]]}, {"site": "O3", "mean": -2.72, "tensor": [[-2.75, 0, -0.38], [0, -3.25, 0], [-0.35, 0, -2.16]]}, {"site": "O4", "mean": -2.66, "tensor": [[-2.57, 0, 0.34], [0, -3.16, 0], [0.37, 0, -2.24]]}, {"site": "O5", "mean": -2.7, "tensor": [[-2.84, -0.08, 0.36], [-0.07, -2.33, -0.25], [0.38, -0.19, -2.95]]}, {"site": "O6", "mean": -2.71, "tensor": [[-2.77, 0.02, -0.42], [0.05, -2.39, -0.27], [-0.44, -0.21, -2.96]]}, {"site": "O7", "mean": -2.69, "tensor": [[-2.82, 0.03, -0.41], [0.07, -2.31, -0.27], [-0.44, -0.2, -2.93]]}, {"site": "O8", "mean": -2.62, "tensor": [[-2.73, 0.04, 0.37], [0.04, -2.23, -0.16], [0.39, -0.14, -2.9]]}], "infrared_active_frequencies_cm-1": [94, 103, 104, 119, 123, 125, 127, 137, 148, 157, 163, 164, 186, 187, 192, 212, 228, 234, 246, 248, 265, 279, 286, 287, 290, 298, 318, 321, 322, 328, 331, 334, 347, 352, 359, 366, 370, 395, 414, 416, 416, 426, 434, 453, 454, 466, 473, 475, 480, 486, 486, 506, 510, 538, 611, 652, 668], "permittivity_that_each_adds": [0.27, 0.34, 0.36, 0.09, 0.8, 0.02, 0.18, 3.9, 0.12, 1.44, 3.56, 0.13, 0.05, 2.7, 0.15, 0.01, 0.0, 0.05, 0.07, 0.02, 0.61, 0.72, 0.98, 0.0, 1.6, 0.03, 0.0, 0.9, 1.0, 0.52, 0.07, 0.96, 0.05, 0.11, 1.11, 0.19, 0.0, 0.08, 0.0, 0.0, 0.1, 0.06, 0.0, 0.02, 0.0, 0.1, 0.08, 0.2, 0.05, 0.04, 0.0, 0.01, 0.15, 0.02, 0.0, 0.0, 0.0], "other_optical_frequencies_cm-1": [], "highest_polar_longitudinal_frequency_cm-1": 669}, "ground_state": {"method": "r²SCAN", "program": "dft", "energy_above_hull_meV_per_atom": 13, "magnetic_order": "none"}, "notes_on_the_results": {"notes": ["Of the 24.1 that the ions add to the mean permittivity, 3.90 comes from the vibration at 137 cm⁻¹ (kinetic energy 59% O, 30% La and 11% Sc), 3.56 from that at 163 cm⁻¹ (44% O and 38% La) and 2.70 from that at 187 cm⁻¹ (41% O, 29% Y, 16% La and 14% Sc). The lowest vibration that adds 0.1 or more is at 94 cm⁻¹ (62% La, 22% Y and 12% O), and adds 0.27. The polar vibrations' mean frequency, weighted by what each adds and taken over inverse squares, is 178 cm⁻¹.", "The lowest optical vibration's kinetic energy is 62% La, 22% Y and 12% O, and the highest one's 100% O."]}, "run_times": {"this_property": ["r²SCAN DFPT Γ-point phonons, permittivity and Born charges with their ground state (20 atoms, 36 k-points, further k-points of its own for the field's response): 4.0 min on 4 vCPUs (Intel Xeon)."]}}